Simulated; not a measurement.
{"formula": "CdZn4Se5", "space_group": "R3m", "property": "point defect", "of": {"defect": "Se vacancy", "site": ["Se", "3a", 0, 0, 0.6445]}, "method": {"name": "r²SCAN supercell at one k-point, searched from several starting structures in PBEsol, corrected for its size, and set against HSE06's band edges", "program": "VASP 6.6.1, with our DFT code for the band edges and the permittivity, and pydefect 0.10.1 for the correction", "known_error": "Seven anion vacancies' levels were 0.6 eV from measured ones on average; formation energies were 0.5 eV off for Schottky and Frenkel pairs, nearly all in halides, and a like calculation of neutral oxygen vacancies was 0.8 eV off."}, "notes": ["The remaining notes are on the crystal's structure and ground state.", "The gap in r²SCAN is typically 20 to 30% too narrow, by our tests."], "caution": "Some of these results are doubtful; see the notes after them.", "structure": {"cell": {"a": 4.061, "c": 50.14}, "sites": [["Cd", "3a", 0, 0, 0], ["Zn", "3a", 0, 0, 0.1979], ["Zn", "3a", 0, 0, 0.4018], ["Zn", "3a", 0, 0, 0.5958], ["Zn", "3a", 0, 0, 0.7998], ["Se", "3a", 0, 0, 0.0526], ["Se", "3a", 0, 0, 0.2468], ["Se", "3a", 0, 0, 0.4507], ["Se", "3a", 0, 0, 0.6445], ["Se", "3a", 0, 0, 0.8487]], "relaxed_in": "r²SCAN", "starting_structure": "a calculated one from the Alexandria database"}, "values": {"host_band_gap_eV": 1.91, "stable_charges": [2, 0], "transition_levels": [{"charges": "+2/0", "above_valence_band_eV": 0.28, "below_conduction_band_eV": 1.62}], "formation_energy_with_fermi_level_at_valence_band_top_eV": {"+2": -0.38, "+1": 0.27, "0": 0.19, "-1": 2.34, "-2": 4.42}, "formation_energy_with_fermi_level_in_mid_gap_eV": 0.19, "growth_for_these_energies": {"favours_the_defect": "most", "chemical_potentials_from_elements_at_0_K_eV": {"Se": -1.53}, "in_equilibrium_with": ["the phases into which the crystal would decompose, in its place", "elemental Cd", "solid CdSe from the Materials Project"]}, "opposite_growth": {"chemical_potentials_from_elements_at_0_K_eV": {"Se": 0.0}, "in_equilibrium_with": ["the phases into which the crystal would decompose, in its place", "elemental Se"], "adds_to_formation_energy_eV": 1.53}, "capture_of_a_carrier": {"charge_before": 2, "captures": "electron", "zero_phonon_line_eV": 1.26, "relaxation_energy_eV": 1.29, "mean_phonon_energy_meV": 8, "huang_rhys_factor": 159.0, "classical_barrier_to_nonradiative_capture_eV": 0.0, "emission_peak_if_radiative_eV": null, "emission_width_at_300_K_eV": null}}, "ground_state": {"method": "r²SCAN", "program": "our DFT code", "energy_above_hull_meV_per_atom": 17, "magnetic_order": "none"}, "notes_on_the_results": {"notes": ["Charges from +2 to −2 were calculated, in a supercell of 70 atoms whose images lie 10.7 Å apart. There, at one mean-value k-point, away from Γ, VASP relaxed 16 defect structures with PBEsol, and then, with r²SCAN, the best at each charge that the defect held. A relaxation stops, often at its first step in the second functional, once it is predicted to gain under 4 meV more in the first or 8 meV in the second, and that gain is counted. One that runs out of steps may have up to 50 meV left. The size correction (after Kumagai and Oba) uses a static permittivity of 9.6 to 9.8 by axis. Of three sites it is on the one that is lowest at a charge of +2, by 0.25 and 0.40 eV in PBEsol. Its other charges were started only there, and on another site its levels may differ. Of the five sites that Se has, only three were calculated.", "Aligned by the mean electrostatic potential, HSE06's valence-band top lies 0.30 eV below r²SCAN's, and its conduction-band bottom 0.22 eV above r²SCAN's, whose gap is 1.39 eV with the supercell's settings. Unless it is said below, a deep level stays put while those edges move, so its depth changes by that edge's shift.", "The level (+2/0) takes more than one electron at once (negative U), and there the charge +1 lies 0.37 eV higher. No negative state was found to be stable in the gap (though the crossing (0/−1) lies only 0.25 eV inside the conduction band).", "At a charge of +2, its nearest Zn (at first 2.44 Å away) moves about 0.6 Å outwards, and its 3 nearest Cd (at first 2.59 Å away) move about 0.45 Å outwards. At a charge of 0, its nearest Zn (at first 2.44 Å away) moves about 0.5 Å outwards, and its 3 nearest Cd (at first 2.59 Å away) move about 0.6 Å inwards.", "At a charge of −2 it or the atoms near it can rearrange, but the best such structure that was found misses being stable by 0.42 eV where it comes nearest: one Cd atom nearby moves 1.5 Å towards the site, and then has 1 Zn at 2.53 Å, 2 Se at 2.77 Å and 2 Cd at 2.99 Å.", "These energies put the crystal 17 meV per atom above its competing phases of other formulas, which is within the functional's error, so it is taken as level with them, which narrows the chemical potentials' range or fixes them.", "At a charge of +2 the defect can capture an electron from the conduction-band bottom, which frees 1.26 eV. The atoms then move, by 15.8 amu^½ Å in mass-weighted distance, and give 1.29 eV to phonons, which is more than that, so it gives off no light. Of that relaxation, 0.06 eV is the correction for the cell's size, mostly for the ions' polarisation beyond it. The motion and its forces are only those within the cell. By the forces that set off that motion, the phonons' mean energy is 8 meV, and so the Huang–Rhys factor is 159. The two states' parabolas cross 0.00 eV up, which is the classical barrier to capture without light. Any error in HSE06's gap passes into these energies. This capture is at the level (+2/+1), 0.65 eV above the valence-band top and 1.26 eV below the conduction-band bottom. That isn't among the levels above, since the state at a charge of +1 misses being stable by 0.37 eV where it comes nearest. In that state, with one unpaired electron, its nearest Zn (at first 2.44 Å away) moves about 0.6 Å outwards, and its 3 nearest Cd (at first 2.59 Å away) move about 0.35 Å inwards. Stiff modes rule the phonons' mean energy, so the Huang–Rhys factor is a lower bound. In our tests in GaN, this method's emission peaks were 0.15 to 0.9 eV too low.", "That near the valence-band top, and at so high a charge, (+2/0) may not lie in the gap at all, given the error of the correction for the cell's size.", "With the Fermi level less than 0.19 eV above the valence-band top its energy is below zero, so it would form until it had pushed the Fermi level back.", "The level (+2/0) lies inside r²SCAN's own valence band, and would leave the gap if it moved with that edge to HSE06's. Only the nearest neighbours are listed, so longer bonds may be left out.", "The remaining notes are on the crystal's structure and ground state.", "Another structure of this formula, one from the Materials Project in space group I-4m2, lies 8 meV per atom below the crystal."]}, "run_times": {"this_property": ["Our DFT code, r²SCAN single point (10 atoms, 49 k-points): 9 s on 4 vCPUs (AMD EPYC).", "Our DFT code, HSE06 single point (10 atoms, 100 k-points): 84 s on 16 vCPUs (AMD EPYC).", "Our DFT code, r²SCAN single point with band energies (10 atoms, 100 k-points, bands at 4 k-points): 11 s on 4 vCPUs (AMD EPYC).", "Our DFT code, r²SCAN DFPT Γ-point phonons, permittivity and Born charges with their ground state (10 atoms, 121 k-points, further k-points of its own for the field's response): 79 s on 16 vCPUs (AMD EPYC).", "pydefect, finite-size charge corrections, 18 runs: 2 to 4 s each on 4 vCPUs, summing to 45 s.", "Its runs, timed or not, include those on the perfect crystal, and any on an element, but not those behind its hull of competing phases."]}}